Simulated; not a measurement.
{"series": "A molecule breaks one of a surface atom's bonds (the etchant: ClF₃; the proton's relay: none; the surface: amorphous Si₃N₄ with 4.3 F and 4.3 NH per nm²; the site: 1; the atom's end groups at first: F; the kind of bond: one to the solid; the earlier steps' gas: HF)", "what_changes": "the number of earlier steps on that atom", "about": "These values are gathered from the members' own records, and the series may have further members that aren't given here. A pair of members is compared in the methods that have both. The methods disagree on it if two put it in opposite orders, each by more than any stated margin, and it's otherwise too close to tell if one is within that margin. Signs are counted likewise. A percentage is null where the mean size is within the margin. Agreement between methods doesn't show that they're right.", "quantities": [{"quantity": "the reaction energy, in eV", "methods_and_checks": ["Plane-wave PAW DFT on slabs in VASP 6.6.1, with no zero-point terms. A learned potential proposed the structures, r²SCAN+rVV10 converged them, and any other method is a single point on those. Where 17 saddles from the same search were set against experiments, mostly for small molecules on silicon and metals, r²SCAN+rVV10's energy from the gas was off by 0.38 eV on average (70% of their mean size), and too low in 16. Against seven measured activation energies of eliminations from silanes, halodisilanes and germanes in the gas, r²SCAN+rVV10 with zero-point terms was off by 0.18 eV on average (8%), and missed our mark on the changes between like reactions (0.28 eV off, or about 100% of their mean size). On those molecules ωB97M-V (7%) and CCSD(T) (5%) met our marks. The highest step of one atom's removal didn't predict the measured activation energies of eight whole etches of Si and SiO₂, and missed our mark. Three of those, all by halogens or their atoms, had a stage for which no path to a stable product was found, and the other five were off by 0.8 eV on average (about 80%). These checks, and any counts of repeated searches, are from calculations in our DFT code, another code. The quickest 26 of 28 steps that were searched afresh in both codes had the same sort of outcome, though in one a search found only a part of the path. Their r²SCAN+rVV10 barriers and other energies differed by a mean 0.018 eV (under 2%), and by at most 0.05 eV but for two reaction energies (0.13 and 0.28 eV), whose searches probably found different products. The other 2 weren't compared. RPBE has no dispersion term, so can put a state that dispersion binds, as it does a large adsorbed molecule, far too high. The methods' agreement is therefore also counted without it."], "members": [{"member": "0, (*N)₃SiF, bond to *N (a back bond)", "note": "Its own record lists a doubt. A search for the etchant's first reaction there has a record of its own.", "r²SCAN+rVV10": -2.34, "HSE06-D3(BJ)": -2.11, "rev-vdW-DF2": -2.0, "RPBE": -0.93}, {"member": "1, (*N)₂SiF₂, bond to *N (a back bond)", "note": "Its own record lists a doubt. It's to the lowest product found, which is at another bond or site than the path. The path's own is -2.22 eV in r²SCAN+rVV10.", "r²SCAN+rVV10": -2.54, "HSE06-D3(BJ)": -2.33, "rev-vdW-DF2": -2.3, "RPBE": -1.49}, {"member": "2, (*N)SiF₃, bond to *N (a back bond)", "note": "Its own record lists a doubt. A search for the etchant's first reaction there has a record of its own.", "r²SCAN+rVV10": -2.06, "HSE06-D3(BJ)": -1.91, "rev-vdW-DF2": -2.04, "RPBE": -1.97}], "agreement": {"margin": 0.03, "all methods but RPBE": {"on_each_member's_sign": {"agree": 3, "disagree": 0}, "on_each_pair's_order": {"agree": 2, "disagree": 1}}, "all methods": {"on_each_member's_sign": {"agree": 3, "disagree": 0}, "on_each_pair's_order": {"agree": 1, "disagree": 2}}, "HSE06-D3(BJ) against r²SCAN+rVV10": {"on_each_member's_sign": {"agree": 3, "disagree": 0}, "on_each_pair's_order": {"agree": 3, "disagree": 0}, "mean_difference": 0.197, "mean_absolute_difference_as_percent_of_the_mean_size": 8.5, "mean_absolute_difference_in_changes_between_members_as_percent_of_their_mean_size": 16.7}, "rev-vdW-DF2 against r²SCAN+rVV10": {"on_each_member's_sign": {"agree": 3, "disagree": 0}, "on_each_pair's_order": {"agree": 2, "disagree": 1}, "mean_difference": 0.2, "mean_absolute_difference_as_percent_of_the_mean_size": 8.6, "mean_absolute_difference_in_changes_between_members_as_percent_of_their_mean_size": 66.7}, "RPBE against r²SCAN+rVV10": {"on_each_member's_sign": {"agree": 3, "disagree": 0}, "on_each_pair's_order": {"agree": 1, "disagree": 2}, "mean_difference": 0.85, "mean_absolute_difference_as_percent_of_the_mean_size": 36.7, "mean_absolute_difference_in_changes_between_members_as_percent_of_their_mean_size": 275.0}}}, {"quantity": "the adsorption energy, in eV", "methods_and_checks": ["Plane-wave PAW DFT on slabs in VASP 6.6.1, with no zero-point terms. A learned potential proposed the structures, r²SCAN+rVV10 converged them, and any other method is a single point on those. Where 17 saddles from the same search were set against experiments, mostly for small molecules on silicon and metals, r²SCAN+rVV10's energy from the gas was off by 0.38 eV on average (70% of their mean size), and too low in 16. Against seven measured activation energies of eliminations from silanes, halodisilanes and germanes in the gas, r²SCAN+rVV10 with zero-point terms was off by 0.18 eV on average (8%), and missed our mark on the changes between like reactions (0.28 eV off, or about 100% of their mean size). On those molecules ωB97M-V (7%) and CCSD(T) (5%) met our marks. The highest step of one atom's removal didn't predict the measured activation energies of eight whole etches of Si and SiO₂, and missed our mark. Three of those, all by halogens or their atoms, had a stage for which no path to a stable product was found, and the other five were off by 0.8 eV on average (about 80%). These checks, and any counts of repeated searches, are from calculations in our DFT code, another code. The quickest 26 of 28 steps that were searched afresh in both codes had the same sort of outcome, though in one a search found only a part of the path. Their r²SCAN+rVV10 barriers and other energies differed by a mean 0.018 eV (under 2%), and by at most 0.05 eV but for two reaction energies (0.13 and 0.28 eV), whose searches probably found different products. The other 2 weren't compared. RPBE has no dispersion term, so can put a state that dispersion binds, as it does a large adsorbed molecule, far too high. The methods' agreement is therefore also counted without it."], "members": [{"member": "1, (*N)₂SiF₂, bond to *N (a back bond)", "note": "Its own record lists a doubt.", "r²SCAN+rVV10": -0.66, "HSE06-D3(BJ)": -0.41, "rev-vdW-DF2": -0.65, "RPBE": 0.06}, {"member": "2, (*N)SiF₃, bond to *N (a back bond)", "note": "Its own record lists a doubt. A search for the etchant's first reaction there has a record of its own.", "r²SCAN+rVV10": -1.21, "HSE06-D3(BJ)": -0.83, "rev-vdW-DF2": -1.26, "RPBE": -0.38}], "agreement": {"margin": 0.03, "all methods but RPBE": {"on_each_member's_sign": {"agree": 2, "disagree": 0}, "on_each_pair's_order": {"agree": 1, "disagree": 0}}, "all methods": {"on_each_member's_sign": {"agree": 1, "disagree": 1}, "on_each_pair's_order": {"agree": 1, "disagree": 0}}, "HSE06-D3(BJ) against r²SCAN+rVV10": {"on_each_member's_sign": {"agree": 2, "disagree": 0}, "on_each_pair's_order": {"agree": 1, "disagree": 0}, "mean_difference": 0.315, "mean_absolute_difference_as_percent_of_the_mean_size": 33.7, "mean_absolute_difference_in_changes_between_members_as_percent_of_their_mean_size": 23.6}, "rev-vdW-DF2 against r²SCAN+rVV10": {"on_each_member's_sign": {"agree": 2, "disagree": 0}, "on_each_pair's_order": {"agree": 1, "disagree": 0}, "mean_difference": -0.02, "mean_absolute_difference_as_percent_of_the_mean_size": 3.2, "mean_absolute_difference_in_changes_between_members_as_percent_of_their_mean_size": 10.9}, "RPBE against r²SCAN+rVV10": {"on_each_member's_sign": {"agree": 1, "disagree": 1}, "on_each_pair's_order": {"agree": 1, "disagree": 0}, "mean_difference": 0.775, "mean_absolute_difference_as_percent_of_the_mean_size": 82.9, "mean_absolute_difference_in_changes_between_members_as_percent_of_their_mean_size": 20.0}}}]}